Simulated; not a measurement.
{"fragment": "cyclo[CH(SiH3)CHCHCHCH]", "formula": "SiC5H8", "face": "tetragonal MoSi₂(112)", "about": "Part of a network of reactions for the thermal atomic layer deposition of MoSi2 on itself. The slab was cut from the crystal at rev-vdW-DF2's lattice (a = 3.215, c = 7.867 Å), and is 8.3 Å thick, with its lowest 57% of atoms held and Si outermost. In rev-vdW-DF2 it had the lowest surface energy of 19 endings of 9 low-index faces that aren't polar, each in its smallest cell, at chemical potentials midway between those of the film's equilibria with its two neighbouring solids. In rev-vdW-DF2's tests of this slab with Cl, CO and an adatom, a finer k-mesh than the energies' moved an energy of adsorption by up to 0.02 eV (1.8%), a wider cell (where the site was the same) by 0.03 eV (2.3%), and more held layers by 0.09 eV (7.4%), where the percentages are of those energies' mean size. Its outer atoms shift off their symmetric places, in patterns that lie within 0.02 eV a cell of one another. The film is taken to be this form of the crystal, though it may grow in another, or be amorphous.", "method": "Plane-wave PAW DFT. rev-vdW-DF2 made the structures and vibrations, from starts that learned potentials proposed, and r²SCAN+rVV10, optB88-vdW and RPBE are single points on those structures. optB88-vdW is close kin to rev-vdW-DF2, so their agreement shows little, and RPBE has no dispersion, so it binds large fragments too weakly. A star marks what is adsorbed. Each fragment is alone in its cell on a clean face, where a film that grows is crowded and rough. Energies are electronic, with no zero-point energy unless they say so. The slab is Mo24Si60, with its lowest 48 atoms held, in a cell of 1.24 nm² by 27.5 Å, with a dipole correction. Its k-mesh is 2×2 shifted for structures and 3×3 for energies, which are extrapolated from a Gaussian smearing of 0.2 eV. Each energy had a search for lower electronic states. rev-vdW-DF2's also tested for a magnet, and the other methods have spin only where it found one. Free molecules and solids were relaxed in rev-vdW-DF2 too, in cells and meshes of their own, and each method has one cutoff for them and the slab. Atoms count as bonded within 1.22 times the sum of their covalent radii plus 0.1 Å, and hollows of different stacking aren't told apart. Wavenumbers are with the slab held still, so by the reduced mass the stretch of a bond to one of its atoms is too low, by up to about half where that atom is much the lighter.", "search": "The learned potential PET-MAD relaxed 112 starts, which were made by bringing the free molecule down onto the face, so a form that lies behind a barrier isn't among them. It then tried 96 changes to the lowest. Another learned potential relaxed 144 more starts. DFT relaxed 4 of the proposed structures.", "known_errors": ["Against 9 binding energies of H, O and small molecules on Ru, Rh and Ir, derived from measurements, the mean absolute error was 0.33 eV (29% of the mean size) in rev-vdW-DF2, 0.49 (43%) in r²SCAN+rVV10, 0.33 (29%) in optB88-vdW and 0.29 (25%) in RPBE. In rev-vdW-DF2, all of them were too strong. RPBE's error is mostly that of NH₃ and two alkanes, which it binds too weakly or not at all. In rev-vdW-DF2, 7 differences between them of over 0.2 eV (0.61 on average) were 25% off, and 100% had the right sign. So rev-vdW-DF2 missed our pass mark (0.2 eV and 25%, with differences under 50% off and 85% right in sign). Trends between faces are barely tested. No measured case had a halogen, a precursor or a large ligand, or was on Mo or a compound.", "A random 75 early fragments were searched again, about three times as hard and from another seed. In rev-vdW-DF2 that found a state over 0.1 eV lower (3% of a mean formation energy) in 6 of them, by at most 0.8 eV. The larger ones among them had had about 50 to 65 starts on PET-MAD, where later ones have 112."], "adsorption_energy_eV": {"reaction": "cyclo[CH(SiH3)CHCHCHCH](g) → cyclo[CH(SiH3)CHCHCHCH]*", "rev-vdW-DF2": -1.7, "r²SCAN+rVV10": -1.8, "optB88-vdW": -1.74, "RPBE": -0.61, "range": "1.19 eV, 81% of their mean size (0.10 eV without RPBE)", "signs": "agree"}, "formation_energy_eV": {"reaction": "SiH4(g) + 5 CH4(g) → cyclo[CH(SiH3)CHCHCHCH]* + 8 H2(g)", "rev-vdW-DF2": 4.29, "r²SCAN+rVV10": 4.97, "optB88-vdW": 4.22, "RPBE": 6.07, "range": "1.85 eV, 38% of their mean size (0.75 eV without RPBE)", "signs": "agree"}, "desorption": {"about": "Whole, by detailed balance with an ideal gas, assuming that every collision sticks with no barrier, on 15 sites a nm². It may react sooner. The adsorbate's atoms vibrate harmonically on a rigid slab, with imaginary modes and those under 50 cm⁻¹ raised to that, which understates the entropy of what is loosely bound.", "°C": [200, 300, 400], "rev-vdW-DF2_zero_point_change_on_adsorbing_eV": 0.03, "free_energy_of_adsorption_at_10_Pa_eV": {"rev-vdW-DF2": [-0.28, 0.01, 0.29], "r²SCAN+rVV10": [-0.37, -0.08, 0.2], "optB88-vdW": [-0.32, -0.03, 0.25]}, "log10_rate_constant_per_s": {"rev-vdW-DF2": [0.9, 3.9, 6.0], "r²SCAN+rVV10": [-0.1, 3.1, 5.4], "optB88-vdW": [0.5, 3.6, 5.7], "range": [1.0, 0.8, 0.6]}, "unbound_at_this_structure_or_too_weakly_bound_for_a_rate_in": ["RPBE"]}, "in_rev-vdW-DF2": {"bonded": "C to 1 Si (×2)", "bonds_to_the_slab_Å": {"C7–Si(s)": [2.0], "C13–Si(s)": [2.0]}, "own_bonds_Å": {"Si1–H2": 1.5, "Si1–H3": 1.5, "Si1–H4": 1.49, "Si1–C5": 1.89, "C5–C7": 1.56, "C7–C9": 1.49, "C9–C11": 1.35, "C5–C13": 1.56, "C11–C13": 1.49}, "bader_charge_e": -1.05, "bader_charges_e": {"Si1": 2.65, "C5": -0.65, "C7": -0.53, "C9": -0.06, "C11": -0.06, "C13": -0.53}, "work_function_eV": {"clean": 4.58, "with_it": 4.38}, "largest_move_of_a_slab_atom_Å": 0.57, "wavenumbers_cm-1": "54 79 121 132 142 214 227 228 349 511 526 579 656 727 753 769 784 884 892 896 910 918 922 979 999 1027 1065 1095 1133 1148 1198 1229 1321 1538 2142 2150 2161 2839 2927 2930 3089 3109", "poses_and_their_eV_above_it_on_the_structures_mesh": [["C to 1 Si (×2)", 0.0], ["C to 1 Si (×2)", 0.16], ["C to 1 Si (×2)", 0.53]], "structure_Å": "Si1 0.00 0.00 3.86; H2 -0.25 1.47 3.96; H3 1.47 -0.26 3.95; H4 -0.69 -0.70 4.98; C5 -0.65 -0.63 2.20; H6 -0.08 -0.06 1.43; C7 -0.44 -2.17 2.06; H8 0.36 -2.58 2.69; C9 -1.79 -2.72 2.36; H10 -1.99 -3.78 2.49; C11 -2.75 -1.76 2.37; H12 -3.81 -1.94 2.50; C13 -2.19 -0.41 2.07; H14 -2.58 0.40 2.71; Si(s) 0.05 -2.63 0.18; Si(s) -2.64 0.08 0.19"}, "run_times": ["a search for a fragment's poses with the learned potential PET-MAD (98 atoms): 986 s on 16 vCPUs (AMD EPYC).", "relaxations with a learned potential, and not DFT (98 atoms): 42 s on one shared H100.", "rev-vdW-DF2 relaxation of a slab, 5 runs (84 to 98 atoms): 23 to 465 s each on 16 vCPUs (AMD EPYC, Intel Xeon).", "rev-vdW-DF2 single point on a slab, with a search for lower electronic states, 3 runs (84 to 98 atoms): 18 to 238 s each on 16 vCPUs (AMD EPYC).", "r²SCAN+rVV10 single point on a slab, with a search for lower electronic states, 2 runs (84 to 98 atoms): 103 to 123 s each on 16 vCPUs (AMD EPYC).", "optB88-vdW single point on a slab, with a search for lower electronic states, 2 runs (84 to 98 atoms): 34 to 278 s each on 16 vCPUs (AMD EPYC, Intel Xeon).", "RPBE single point on a slab, with a search for lower electronic states, 2 runs (84 to 98 atoms): 23 to 85 s each on 16 vCPUs (AMD EPYC, Intel Xeon).", "rev-vdW-DF2 force constants of an adsorbate by finite differences in the DFT code, 3 runs (98 atoms): 356 to 773 s each on 16 vCPUs (AMD EPYC, Intel Xeon)."]}